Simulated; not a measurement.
{"series": "HCl splitting across the bonds of amorphous GeS₂", "what_changes": "the bond", "about": "These values are gathered from the members' own records, and the series may have further members that aren't given here. A pair of members is compared in the methods that have both. The methods disagree on it if two put it in opposite orders, each by more than any stated margin, and it's otherwise too close to tell if one is within that margin. Signs are counted likewise. A percentage is null where the mean size is within the margin. Agreement between methods doesn't show that they're right.", "quantities": [{"quantity": "the lowest top over the free gas, in eV", "methods_and_checks": ["Plane-wave PAW DFT in VASP 6.6.1, at Γ, in periodic amorphous cells with no surface, which a learned potential quenched or annealed and DFT relaxed. The learned potential PET-MAD searched the bonds, and r²SCAN+rVV10 repeated a few. The other methods are single points at its structures. A molecule H–Y splits across a bond M–X, to give M–Y and X–H. It reacts, with no second one to help it, and energies have no zero-point term. A top is a path's highest saddle, and its barrier counts from the lowest minimum found before it, inside the film. A lowest value is among the few bonds that DFT repeated, and a typical one is a mean over about three near the potential's median. Energies over the free gas include the strain of making room in a cell of fixed volume, which a surface would spare, and which can outweigh the bonds' own energies in a dense film or for a large molecule. At a metal, Y usually ends among several cations, of which M is only one and needn't be the nearest, so a film's different bonds can give much the same products. In a silicate X may have no second Si, so that the reaction there cuts no bridge between two Si. These reactions missed our thin check against measurements: the lowest energies of reaction were about 1.1 eV (530%) too low, the measured ones lay between our lowest and typical ones, and one of three orders was wrong. In small molecules all four functionals put such tops about 0.2 eV (15%) under CCSD(T)'s, so their agreement doesn't bound the error. A typical value is also unsure by about 0.2 eV (11 to 27%), from the choice of bonds. In films with a metal, a harder search moved values by up to 0.4 eV (about half their size), and a large molecule's typical ones by far more."], "members": [{"member": "Ge–S", "note": "Of the 7 bonds studied, the molecule splits at another bond first at 2. M and X stay bonded.", "r²SCAN+rVV10": -0.12, "r²SCAN": 0.16, "rev-vdW-DF2": -0.1, "PBE0-D3(BJ)": -0.09}, {"member": "S–S", "note": "Of the 6 bonds studied, the molecule splits at another bond first at 1. The path's stretches weren't all joined by saddles' own descents, so it may have a further hump.", "r²SCAN+rVV10": 1.07, "r²SCAN": 1.34, "rev-vdW-DF2": 0.93, "PBE0-D3(BJ)": 1.23}], "agreement": {"margin": 0.1, "all methods": {"on_each_member's_sign": {"agree": 1, "disagree": 1}, "on_each_pair's_order": {"agree": 1, "disagree": 0}}, "r²SCAN against r²SCAN+rVV10": {"on_each_member's_sign": {"agree": 1, "disagree": 1}, "on_each_pair's_order": {"agree": 1, "disagree": 0}, "mean_difference": 0.275, "mean_absolute_difference_as_percent_of_the_mean_size": 46.2, "mean_absolute_difference_in_changes_between_members_as_percent_of_their_mean_size": 0.8}, "rev-vdW-DF2 against r²SCAN+rVV10": {"on_each_member's_sign": {"agree": 1, "disagree": 0, "too_close_to_tell": 1}, "on_each_pair's_order": {"agree": 1, "disagree": 0}, "mean_difference": -0.06, "mean_absolute_difference_as_percent_of_the_mean_size": 13.4, "mean_absolute_difference_in_changes_between_members_as_percent_of_their_mean_size": 13.4}, "PBE0-D3(BJ) against r²SCAN+rVV10": {"on_each_member's_sign": {"agree": 1, "disagree": 0, "too_close_to_tell": 1}, "on_each_pair's_order": {"agree": 1, "disagree": 0}, "mean_difference": 0.095, "mean_absolute_difference_as_percent_of_the_mean_size": 16.0, "mean_absolute_difference_in_changes_between_members_as_percent_of_their_mean_size": 10.9}}}, {"quantity": "the barrier at the bond with the lowest top, in eV", "methods_and_checks": ["Plane-wave PAW DFT in VASP 6.6.1, at Γ, in periodic amorphous cells with no surface, which a learned potential quenched or annealed and DFT relaxed. The learned potential PET-MAD searched the bonds, and r²SCAN+rVV10 repeated a few. The other methods are single points at its structures. A molecule H–Y splits across a bond M–X, to give M–Y and X–H. It reacts, with no second one to help it, and energies have no zero-point term. A top is a path's highest saddle, and its barrier counts from the lowest minimum found before it, inside the film. A lowest value is among the few bonds that DFT repeated, and a typical one is a mean over about three near the potential's median. Energies over the free gas include the strain of making room in a cell of fixed volume, which a surface would spare, and which can outweigh the bonds' own energies in a dense film or for a large molecule. At a metal, Y usually ends among several cations, of which M is only one and needn't be the nearest, so a film's different bonds can give much the same products. In a silicate X may have no second Si, so that the reaction there cuts no bridge between two Si. These reactions missed our thin check against measurements: the lowest energies of reaction were about 1.1 eV (530%) too low, the measured ones lay between our lowest and typical ones, and one of three orders was wrong. In small molecules all four functionals put such tops about 0.2 eV (15%) under CCSD(T)'s, so their agreement doesn't bound the error. A typical value is also unsure by about 0.2 eV (11 to 27%), from the choice of bonds. In films with a metal, a harder search moved values by up to 0.4 eV (about half their size), and a large molecule's typical ones by far more."], "members": [{"member": "Ge–S", "note": "Of the 7 bonds studied, the molecule splits at another bond first at 2. M and X stay bonded.", "r²SCAN+rVV10": 0.05, "r²SCAN": 0.05, "rev-vdW-DF2": 0.04, "PBE0-D3(BJ)": 0.11}, {"member": "S–S", "note": "Of the 6 bonds studied, the molecule splits at another bond first at 1. The path's stretches weren't all joined by saddles' own descents, so it may have a further hump.", "r²SCAN+rVV10": 1.39, "r²SCAN": 1.43, "rev-vdW-DF2": 1.28, "PBE0-D3(BJ)": 1.56}], "agreement": {"margin": 0.1, "all methods": {"on_each_member's_sign": {"agree": 1, "disagree": 0, "too_close_to_tell": 1}, "on_each_pair's_order": {"agree": 1, "disagree": 0}}, "r²SCAN against r²SCAN+rVV10": {"on_each_member's_sign": {"agree": 1, "disagree": 0, "too_close_to_tell": 1}, "on_each_pair's_order": {"agree": 1, "disagree": 0}, "mean_difference": 0.02, "mean_absolute_difference_as_percent_of_the_mean_size": 2.8, "mean_absolute_difference_in_changes_between_members_as_percent_of_their_mean_size": 3.0}, "rev-vdW-DF2 against r²SCAN+rVV10": {"on_each_member's_sign": {"agree": 1, "disagree": 0, "too_close_to_tell": 1}, "on_each_pair's_order": {"agree": 1, "disagree": 0}, "mean_difference": -0.06, "mean_absolute_difference_as_percent_of_the_mean_size": 8.3, "mean_absolute_difference_in_changes_between_members_as_percent_of_their_mean_size": 7.5}, "PBE0-D3(BJ) against r²SCAN+rVV10": {"on_each_member's_sign": {"agree": 1, "disagree": 0, "too_close_to_tell": 1}, "on_each_pair's_order": {"agree": 1, "disagree": 0}, "mean_difference": 0.115, "mean_absolute_difference_as_percent_of_the_mean_size": 16.0, "mean_absolute_difference_in_changes_between_members_as_percent_of_their_mean_size": 8.2}}}, {"quantity": "the lowest energy of reaction, in eV", "methods_and_checks": ["Plane-wave PAW DFT in VASP 6.6.1, at Γ, in periodic amorphous cells with no surface, which a learned potential quenched or annealed and DFT relaxed. The learned potential PET-MAD searched the bonds, and r²SCAN+rVV10 repeated a few. The other methods are single points at its structures. A molecule H–Y splits across a bond M–X, to give M–Y and X–H. It reacts, with no second one to help it, and energies have no zero-point term. A top is a path's highest saddle, and its barrier counts from the lowest minimum found before it, inside the film. A lowest value is among the few bonds that DFT repeated, and a typical one is a mean over about three near the potential's median. Energies over the free gas include the strain of making room in a cell of fixed volume, which a surface would spare, and which can outweigh the bonds' own energies in a dense film or for a large molecule. At a metal, Y usually ends among several cations, of which M is only one and needn't be the nearest, so a film's different bonds can give much the same products. In a silicate X may have no second Si, so that the reaction there cuts no bridge between two Si. These reactions missed our thin check against measurements: the lowest energies of reaction were about 1.1 eV (530%) too low, the measured ones lay between our lowest and typical ones, and one of three orders was wrong. In small molecules all four functionals put such tops about 0.2 eV (15%) under CCSD(T)'s, so their agreement doesn't bound the error. A typical value is also unsure by about 0.2 eV (11 to 27%), from the choice of bonds. In films with a metal, a harder search moved values by up to 0.4 eV (about half their size), and a large molecule's typical ones by far more."], "members": [{"member": "Ge–S", "note": "M and X stay bonded.", "r²SCAN+rVV10": -0.88, "r²SCAN": -0.62, "rev-vdW-DF2": -0.75, "PBE0-D3(BJ)": -0.89}, {"member": "S–S", "r²SCAN+rVV10": -0.28, "r²SCAN": -0.08, "rev-vdW-DF2": -0.24, "PBE0-D3(BJ)": -0.34}], "agreement": {"margin": 0.1, "all methods": {"on_each_member's_sign": {"agree": 1, "disagree": 0, "too_close_to_tell": 1}, "on_each_pair's_order": {"agree": 1, "disagree": 0}}, "r²SCAN against r²SCAN+rVV10": {"on_each_member's_sign": {"agree": 1, "disagree": 0, "too_close_to_tell": 1}, "on_each_pair's_order": {"agree": 1, "disagree": 0}, "mean_difference": 0.23, "mean_absolute_difference_as_percent_of_the_mean_size": 39.7, "mean_absolute_difference_in_changes_between_members_as_percent_of_their_mean_size": 10.0}, "rev-vdW-DF2 against r²SCAN+rVV10": {"on_each_member's_sign": {"agree": 2, "disagree": 0}, "on_each_pair's_order": {"agree": 1, "disagree": 0}, "mean_difference": 0.085, "mean_absolute_difference_as_percent_of_the_mean_size": 14.7, "mean_absolute_difference_in_changes_between_members_as_percent_of_their_mean_size": 15.0}, "PBE0-D3(BJ) against r²SCAN+rVV10": {"on_each_member's_sign": {"agree": 2, "disagree": 0}, "on_each_pair's_order": {"agree": 1, "disagree": 0}, "mean_difference": -0.035, "mean_absolute_difference_as_percent_of_the_mean_size": 6.0, "mean_absolute_difference_in_changes_between_members_as_percent_of_their_mean_size": 8.3}}}, {"quantity": "a typical top over the free gas, in eV", "methods_and_checks": ["Plane-wave PAW DFT in VASP 6.6.1, at Γ, in periodic amorphous cells with no surface, which a learned potential quenched or annealed and DFT relaxed. The learned potential PET-MAD searched the bonds, and r²SCAN+rVV10 repeated a few. The other methods are single points at its structures. A molecule H–Y splits across a bond M–X, to give M–Y and X–H. It reacts, with no second one to help it, and energies have no zero-point term. A top is a path's highest saddle, and its barrier counts from the lowest minimum found before it, inside the film. A lowest value is among the few bonds that DFT repeated, and a typical one is a mean over about three near the potential's median. Energies over the free gas include the strain of making room in a cell of fixed volume, which a surface would spare, and which can outweigh the bonds' own energies in a dense film or for a large molecule. At a metal, Y usually ends among several cations, of which M is only one and needn't be the nearest, so a film's different bonds can give much the same products. In a silicate X may have no second Si, so that the reaction there cuts no bridge between two Si. These reactions missed our thin check against measurements: the lowest energies of reaction were about 1.1 eV (530%) too low, the measured ones lay between our lowest and typical ones, and one of three orders was wrong. In small molecules all four functionals put such tops about 0.2 eV (15%) under CCSD(T)'s, so their agreement doesn't bound the error. A typical value is also unsure by about 0.2 eV (11 to 27%), from the choice of bonds. In films with a metal, a harder search moved values by up to 0.4 eV (about half their size), and a large molecule's typical ones by far more."], "members": [{"member": "Ge–S", "note": "It's over 3 bonds. A doubt at one of them: The path's stretches weren't all joined by saddles' own descents, so it may have a further hump.", "r²SCAN+rVV10": 0.95, "r²SCAN": 1.22, "rev-vdW-DF2": 0.83, "PBE0-D3(BJ)": 1.03}, {"member": "S–S", "note": "It's over 2 bonds. The potential found a path of this reaction's own at only 7 of 26 random bonds. Of the 3 typical bonds studied, the molecule splits at another bond first at 1.", "r²SCAN+rVV10": 1.49, "r²SCAN": 1.71, "rev-vdW-DF2": 1.31, "PBE0-D3(BJ)": 1.65}], "agreement": {"margin": 0.1, "all methods": {"on_each_member's_sign": {"agree": 2, "disagree": 0}, "on_each_pair's_order": {"agree": 1, "disagree": 0}}, "r²SCAN against r²SCAN+rVV10": {"on_each_member's_sign": {"agree": 2, "disagree": 0}, "on_each_pair's_order": {"agree": 1, "disagree": 0}, "mean_difference": 0.245, "mean_absolute_difference_as_percent_of_the_mean_size": 20.1, "mean_absolute_difference_in_changes_between_members_as_percent_of_their_mean_size": 9.3}, "rev-vdW-DF2 against r²SCAN+rVV10": {"on_each_member's_sign": {"agree": 2, "disagree": 0}, "on_each_pair's_order": {"agree": 1, "disagree": 0}, "mean_difference": -0.15, "mean_absolute_difference_as_percent_of_the_mean_size": 12.3, "mean_absolute_difference_in_changes_between_members_as_percent_of_their_mean_size": 11.1}, "PBE0-D3(BJ) against r²SCAN+rVV10": {"on_each_member's_sign": {"agree": 2, "disagree": 0}, "on_each_pair's_order": {"agree": 1, "disagree": 0}, "mean_difference": 0.12, "mean_absolute_difference_as_percent_of_the_mean_size": 9.8, "mean_absolute_difference_in_changes_between_members_as_percent_of_their_mean_size": 14.8}}}, {"quantity": "a typical barrier, in eV", "methods_and_checks": ["Plane-wave PAW DFT in VASP 6.6.1, at Γ, in periodic amorphous cells with no surface, which a learned potential quenched or annealed and DFT relaxed. The learned potential PET-MAD searched the bonds, and r²SCAN+rVV10 repeated a few. The other methods are single points at its structures. A molecule H–Y splits across a bond M–X, to give M–Y and X–H. It reacts, with no second one to help it, and energies have no zero-point term. A top is a path's highest saddle, and its barrier counts from the lowest minimum found before it, inside the film. A lowest value is among the few bonds that DFT repeated, and a typical one is a mean over about three near the potential's median. Energies over the free gas include the strain of making room in a cell of fixed volume, which a surface would spare, and which can outweigh the bonds' own energies in a dense film or for a large molecule. At a metal, Y usually ends among several cations, of which M is only one and needn't be the nearest, so a film's different bonds can give much the same products. In a silicate X may have no second Si, so that the reaction there cuts no bridge between two Si. These reactions missed our thin check against measurements: the lowest energies of reaction were about 1.1 eV (530%) too low, the measured ones lay between our lowest and typical ones, and one of three orders was wrong. In small molecules all four functionals put such tops about 0.2 eV (15%) under CCSD(T)'s, so their agreement doesn't bound the error. A typical value is also unsure by about 0.2 eV (11 to 27%), from the choice of bonds. In films with a metal, a harder search moved values by up to 0.4 eV (about half their size), and a large molecule's typical ones by far more."], "members": [{"member": "Ge–S", "note": "It's over 3 bonds. A doubt at one of them: The path's stretches weren't all joined by saddles' own descents, so it may have a further hump.", "r²SCAN+rVV10": 1.11, "r²SCAN": 1.12, "rev-vdW-DF2": 0.98, "PBE0-D3(BJ)": 1.24}, {"member": "S–S", "note": "It's over 2 bonds. The potential found a path of this reaction's own at only 7 of 26 random bonds. Of the 3 typical bonds studied, the molecule splits at another bond first at 1.", "r²SCAN+rVV10": 1.72, "r²SCAN": 1.72, "rev-vdW-DF2": 1.54, "PBE0-D3(BJ)": 1.94}], "agreement": {"margin": 0.1, "all methods": {"on_each_member's_sign": {"agree": 2, "disagree": 0}, "on_each_pair's_order": {"agree": 1, "disagree": 0}}, "r²SCAN against r²SCAN+rVV10": {"on_each_member's_sign": {"agree": 2, "disagree": 0}, "on_each_pair's_order": {"agree": 1, "disagree": 0}, "mean_difference": 0.005, "mean_absolute_difference_as_percent_of_the_mean_size": 0.4, "mean_absolute_difference_in_changes_between_members_as_percent_of_their_mean_size": 1.6}, "rev-vdW-DF2 against r²SCAN+rVV10": {"on_each_member's_sign": {"agree": 2, "disagree": 0}, "on_each_pair's_order": {"agree": 1, "disagree": 0}, "mean_difference": -0.155, "mean_absolute_difference_as_percent_of_the_mean_size": 11.0, "mean_absolute_difference_in_changes_between_members_as_percent_of_their_mean_size": 8.2}, "PBE0-D3(BJ) against r²SCAN+rVV10": {"on_each_member's_sign": {"agree": 2, "disagree": 0}, "on_each_pair's_order": {"agree": 1, "disagree": 0}, "mean_difference": 0.175, "mean_absolute_difference_as_percent_of_the_mean_size": 12.4, "mean_absolute_difference_in_changes_between_members_as_percent_of_their_mean_size": 14.8}}}, {"quantity": "a typical energy of reaction, in eV", "methods_and_checks": ["Plane-wave PAW DFT in VASP 6.6.1, at Γ, in periodic amorphous cells with no surface, which a learned potential quenched or annealed and DFT relaxed. The learned potential PET-MAD searched the bonds, and r²SCAN+rVV10 repeated a few. The other methods are single points at its structures. A molecule H–Y splits across a bond M–X, to give M–Y and X–H. It reacts, with no second one to help it, and energies have no zero-point term. A top is a path's highest saddle, and its barrier counts from the lowest minimum found before it, inside the film. A lowest value is among the few bonds that DFT repeated, and a typical one is a mean over about three near the potential's median. Energies over the free gas include the strain of making room in a cell of fixed volume, which a surface would spare, and which can outweigh the bonds' own energies in a dense film or for a large molecule. At a metal, Y usually ends among several cations, of which M is only one and needn't be the nearest, so a film's different bonds can give much the same products. In a silicate X may have no second Si, so that the reaction there cuts no bridge between two Si. These reactions missed our thin check against measurements: the lowest energies of reaction were about 1.1 eV (530%) too low, the measured ones lay between our lowest and typical ones, and one of three orders was wrong. In small molecules all four functionals put such tops about 0.2 eV (15%) under CCSD(T)'s, so their agreement doesn't bound the error. A typical value is also unsure by about 0.2 eV (11 to 27%), from the choice of bonds. In films with a metal, a harder search moved values by up to 0.4 eV (about half their size), and a large molecule's typical ones by far more."], "members": [{"member": "Ge–S", "note": "It's over 3 bonds.", "r²SCAN+rVV10": 0.02, "r²SCAN": 0.29, "rev-vdW-DF2": 0.0, "PBE0-D3(BJ)": 0.04}, {"member": "S–S", "note": "It's over 3 bonds. The potential found a path of this reaction's own at only 7 of 26 random bonds.", "r²SCAN+rVV10": 0.5, "r²SCAN": 0.75, "rev-vdW-DF2": 0.45, "PBE0-D3(BJ)": 0.47}], "agreement": {"margin": 0.1, "all methods": {"on_each_member's_sign": {"agree": 1, "disagree": 0, "too_close_to_tell": 1}, "on_each_pair's_order": {"agree": 1, "disagree": 0}}, "r²SCAN against r²SCAN+rVV10": {"on_each_member's_sign": {"agree": 1, "disagree": 0, "too_close_to_tell": 1}, "on_each_pair's_order": {"agree": 1, "disagree": 0}, "mean_difference": 0.26, "mean_absolute_difference_as_percent_of_the_mean_size": 100.0, "mean_absolute_difference_in_changes_between_members_as_percent_of_their_mean_size": 4.2}, "rev-vdW-DF2 against r²SCAN+rVV10": {"on_each_member's_sign": {"agree": 1, "disagree": 0, "too_close_to_tell": 1}, "on_each_pair's_order": {"agree": 1, "disagree": 0}, "mean_difference": -0.035, "mean_absolute_difference_as_percent_of_the_mean_size": 13.5, "mean_absolute_difference_in_changes_between_members_as_percent_of_their_mean_size": 6.2}, "PBE0-D3(BJ) against r²SCAN+rVV10": {"on_each_member's_sign": {"agree": 1, "disagree": 0, "too_close_to_tell": 1}, "on_each_pair's_order": {"agree": 1, "disagree": 0}, "mean_difference": -0.005, "mean_absolute_difference_as_percent_of_the_mean_size": 9.6, "mean_absolute_difference_in_changes_between_members_as_percent_of_their_mean_size": 10.4}}}]}